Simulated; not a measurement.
{"formula": "EuTa2O6", "space_group": "P4/mmm", "property": "altermagnetism and spin splitting", "method": {"name": "r²SCAN", "program": "dft", "known_error": "Its classing of a given order agreed with a second analysis for all 137 antiferromagnets in our tests, so it is as sure as the calculated order and structure."}, "notes": ["These values belong to the calculated collinear order, which may well not be the real one, and another order would have others.", "In the calculated order, spins are opposed in all of the Eu–Eu pairs at 3.93 Å and in none at 5.56 Å. The real crystal's pattern can be another.", "The values leave out spin–orbit coupling.", "The remaining notes are on the crystal's structure and ground state.", "A real form can lie above another if it is made at high pressure or temperature. DFT can also misrank two forms, as r²SCAN puts rutile above anatase, and hcp Co above bcc.", "r²SCAN can make the volume of a compound of divalent Eu 5% too small.", "r²SCAN can choose the wrong magnetic order in a metal."], "caution": "The crystal's structure or ground state is in some doubt; see the notes after the results.", "structure": {"cell": {"a": 3.932, "c": 7.954}, "sites": [["Eu", "1a", 0, 0, 0], ["Ta", "2h", 0.5, 0.5, 0.2599], ["O", "1c", 0.5, 0.5, 0], ["O", "1d", 0.5, 0.5, 0.5], ["O", "4i", 0, 0.5, 0.2299]], "relaxed_in": "r²SCAN", "starting_structure": "a calculated one from the Materials Project"}, "values": {"is_altermagnet": false, "largest_spin_moment_within_a_sphere_μB": 6.66}, "ground_state": {"method": "r²SCAN", "program": "dft", "energy_above_hull_meV_per_atom": 22, "magnetic_order": "antiferromagnetic"}, "notes_on_the_results": {"notes": ["It isn't an altermagnet, since a translation takes one spin's atoms to the other's, which makes the two spins' bands the same at every k-point. None of the orders that were searched is one.", "The remaining notes are on the crystal's structure and ground state.", "The crystal lies 22 meV per atom above another structure of this formula, a measured one (COD 9015926) in space group Pnma.", "r²SCAN puts europium's filled 4f states too high, which often closes a gap. In that functional the crystal's electrons nearly fill whole bands, so the real one may well be a semiconductor.", "Spin–orbit coupling takes the ground state's density of states at the Fermi level from 0.26 to 0.00 per eV per atom."]}}